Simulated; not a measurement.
{"formula": "LaPdCuAl5", "space_group": "Imm2", "property": "electric field gradients and quadrupole couplings", "method": {"name": "r²SCAN", "program": "our DFT code", "known_error": "In our tests on 74 crystals, 83 quadrupole couplings of various elements lay typically 10% from the measured ones, and within 25% four times in five, though small ones can be far off."}, "notes": ["The gradients are for atoms at rest. Vzz is the tensor's principal value of largest size. A coupling is the size of eQVzz/h, for the isotope's tabulated quadrupole moment Q (Stone, IAEA, INDC(NDS)-0833, 2021). A site's number counts its element's sites in the structure's order.", "The gradient at Pd is what is left of large parts that cancel. In our repeats of gradients over 0.3 × 10²¹ V/m² that passed our other checks, our DFT code's and VASP's sizes differed by over a quarter at 3 of 36 sites of Pd and 12 of 55 of Pt.", "At La, Pd, Al1, Al2 and Al3, a coarser mesh of k-points may change the gradient by up to a quarter, or by 0.04 × 10²¹ V/m² where it is small."], "caution": "Some of these results are doubtful; see the notes after them.", "values": {"sites": {"La": {"Vzz_1e21_V_per_m2": 11.1, "asymmetry": 0.18, "isotope": "139La", "quadrupole_coupling_size_MHz": 55.3, "highest_NQR_line_MHz": 11.8}, "Pd": {"Vzz_1e21_V_per_m2": 2.34, "asymmetry": 0.67, "isotope": "105Pd", "quadrupole_coupling_size_MHz": 37.4, "highest_NQR_line_MHz": 10.4}, "Cu": {"Vzz_1e21_V_per_m2": -0.73, "asymmetry": 0.57, "Vzz_axis": "along c (towards a neighbouring Al)", "isotope": "63Cu", "quadrupole_coupling_size_MHz": 3.87, "highest_NQR_line_MHz": 2.04}, "Al1": {"Vzz_1e21_V_per_m2": -3.35, "asymmetry": 0.04, "isotope": "27Al", "quadrupole_coupling_size_MHz": 11.9, "highest_NQR_line_MHz": 3.56}, "Al2": {"Vzz_1e21_V_per_m2": -1.86, "asymmetry": 0.13, "isotope": "27Al", "quadrupole_coupling_size_MHz": 6.59, "highest_NQR_line_MHz": 1.97}, "Al3": {"Vzz_1e21_V_per_m2": -1.95, "asymmetry": 0.96, "isotope": "27Al", "quadrupole_coupling_size_MHz": 6.9, "highest_NQR_line_MHz": 1.84}}}, "structure": {"cell": {"a": 4.089, "b": 7.204, "c": 9.81}, "sites": [["La", "2a", 0, 0, 0], ["Pd", "2b", 0, 0.5, 0.2335], ["Cu", "2b", 0, 0.5, 0.7486], ["Al", "2b", 0, 0.5, 0.9887], ["Al", "4d", 0, 0.1865, 0.3425], ["Al", "4d", 0, 0.1884, 0.6459]], "relaxed_in": "r²SCAN", "starting_structure": "a calculated one from the Open Quantum Materials Database"}, "ground_state": {"method": "r²SCAN", "program": "our DFT code", "energy_above_hull_meV_per_atom": 0, "magnetic_order": "none"}, "notes_on_the_results": {"notes": ["By Löwdin's projections, Cu's d orbitals hold 9.68 electrons, and dxy + dx²−y² − (dxz + dyz)/2 − dz² is +0.01, with z along the axis of Vzz. These counts move charge from anions to cations, so they compare only between sites with like neighbours, and to about 0.03 electron. A positive imbalance makes Vzz more positive, but uneven p orbitals, which aren't counted, often outweigh it.", "Where the asymmetry is near 1, Vzz's sign and axis say little."]}, "run_times": {"this_property": ["Our DFT code, r²SCAN single point with electric field gradients, 2 runs (8 atoms): 15 s (1,536 k-points) and 26 s (2,880 k-points) on 16 vCPUs (AMD EPYC).", "Our DFT code, r²SCAN single point (8 atoms, 640 k-points): 30 s on 4 vCPUs (AMD EPYC).", "Together these used 13 vCPU-minutes."]}}